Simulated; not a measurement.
{"property": "XPS core-level shifts at a defect", "host": "rutile SnO₂", "formula": "SnO2", "space_group": "P4_2/mnm", "defect": "F on a site of O", "symbol": "F_O(+1)", "charge": 1, "series": ["Core-level shifts of the host's atoms around a guest on a site of O in rutile SnO₂"], "method": "Every value is calculated by DFT, and not measured, in the plane-wave PAW program VASP 6.6.1. The cell has 120 sites, on a lattice from r²SCAN in our DFT code, with one mean-value k-point, a cutoff of 410 eV and the PAW files F, O and Sn_d. The start is the lowest state of this charge in an earlier search of many sites, shapes and spins, in r²SCAN and HSE06. Its relaxation is in the meta-GGA r²SCAN, as a closed shell. That state's bonds, charges and core levels are used to choose at most three atoms, within 5.5 Å of the defect. On that structure, r²SCAN, the screened hybrid HSE06 and the GGA PBEsol give each one's binding energy as the difference of two total energies (ΔSCF), without and with a whole core hole. Its electron leaves the cell, the valence electrons relax, and the atoms and the other core electrons are held. The hole has no spin, and there is no spin–orbit coupling. Such an energy holds a constant of the PAW file, so only its shift is given, from a reference in the same supercell. Our own code aligns each cell with the perfect one by its far atoms' core levels, and takes out the potential of a charged defect's images, as Kumagai and Oba's point charges (Phys. Rev. B 89, 195205) in the crystal's calculated static permittivity. Bader charges are from critic2, with the smooth valence density summed in the whole density's basins, so they can differ from all-electron ones. The warm-ups start from neutral atoms' density, which in a charged cell draws a harmless warning from VASP's mixer (BRMIX).", "definitions": "A positive shift is to a higher binding energy. It's that between two peaks of one sample, with one Fermi level, in the limit of few defects. A defect that moves the Fermi level also moves all the peaks together, which isn't counted. A charged defect's own potential is counted, with no screening by free carriers or by a nearby defect of the other sign. The initial-state part is from the Kohn–Sham core level in the ground state, and the screening part is the rest, which is negative where the electrons screen the hole better than at the reference. The final state is the one that an SCF with a closed shell reached, and there are no satellites, widths or intensities. Few atoms lie beside a dilute defect, so a shift doesn't show that its peak could be seen. A small v is a vacancy.", "lab_check": "This method missed its lab check, whose mark was a mean miss of 25%. On 36 shifts of a host's atom with one or two known bonds changed, r²SCAN's mean miss was 0.63 eV, or 56% of the measured shifts' mean size (59% in HSE06 and 52% in PBEsol). Of the 34 that were measured at 0.3 eV or more, it gave 33 the right sign and 1 almost no shift, but it gave the smaller shift of Si–H in silicon the wrong sign. All are lines of O, C, Si, Ge or As, so no metal's line was checked, and none was measured at a lone defect in a bulk crystal. They are of the same bond at a surface, at an interface or in a film, where its strain, screening and charge differ. Our shift was too large in 13 of the 14 where our defect was charged (mostly O–H), and too small in 15 of the 22 where it was neutral. On 6 shifts between two forms of a guest, mostly in heavily doped or implanted samples, r²SCAN's mean miss was 2.55 eV (89%), with every sign right. Most of that miss is from two shifts in SiO₂ between forms of opposite charge, which it made about 2.5 times too large.", "known_error": "In our tests in r²SCAN, a cell about twice as large moved 35 shifts at 16 charged defects by a mean 0.02 eV (1.5% of their mean size) and at most 0.08, and 12 shifts at 6 neutral ones by a mean 0.04 eV (6%) and at most 0.15, at a deep defect in silicon. A cutoff of 600 eV with harder PAW files for the light elements moved 20 shifts by a mean 0.01 eV (0.7%). Like atoms' core levels in the perfect cells differ by up to 0.04 eV, and mostly by under 0.01, so a shift of under 0.1 eV means little. Searching 61 defects again, with three times the random moves, found a lower state at 7 of their 183 stable charges (4%).", "notes": ["F's own line isn't given, as this defect is the reference for F's other forms in this crystal."], "lines": [{"line": "Sn 3d", "atom": "Sn4", "which": "the Sn whose bonds the defect changes most, or one of several such, which is on or near a site of its own, 2.2 Å from the nearest part of the defect", "neighbours_in_r²SCAN": "5 O at 2.01 to 2.06 Å and 1 F at 2.21 Å", "Bader_charge_in_r²SCAN_e": 2.58, "against": "the line of Sn in the perfect crystal", "shift_eV": {"r²SCAN": 0.75, "HSE06": 0.76, "PBEsol": 0.69}, "agreement_between_methods": "The three methods agree on the sign. They span 0.07 eV, or 10% of their mean size.", "parts_in_r²SCAN_eV": {"initial_state": 0.74, "screening": 0.01}, "alignment_and_images_included_in_r²SCAN_eV": 0.3, "reference_sites_in_r²SCAN": [{"neighbours": "6 O at 2.06 to 2.07 Å", "Bader_charge_e": 2.58}]}, {"line": "O 1s", "atom": "O5", "which": "of the O at and around the defect, the one with the largest initial-state shift, which is on or near a site of its own, 2.6 Å from the nearest part of the defect", "neighbours_in_r²SCAN": "3 Sn at 2.04 to 2.11 Å and 1 F at 2.60 Å", "Bader_charge_in_r²SCAN_e": -1.27, "against": "the line of O in the perfect crystal", "shift_eV": {"r²SCAN": 0.72, "HSE06": 0.73, "PBEsol": 0.68}, "agreement_between_methods": "The three methods agree on the sign. They span 0.05 eV, or 7% of their mean size.", "parts_in_r²SCAN_eV": {"initial_state": 0.73, "screening": -0.01}, "alignment_and_images_included_in_r²SCAN_eV": 0.3, "reference_sites_in_r²SCAN": [{"neighbours": "3 Sn at 2.06 to 2.07 Å", "Bader_charge_e": -1.29}]}], "structure_in_r²SCAN": {"shape": "One F lies on a 3-fold site of O, with 3 Sn at 2.20 to 2.21 Å and 1 O at 2.60 Å.", "largest_force_eV_per_Å": 0.02, "triplet_above_the_closed_shell_at_this_structure_and_k_point_eV": 2.59, "nearest_and_most_shifted_atoms": {"columns": "atom, x, y and z (Å from the defect's middle), Bader charge (e), and initial-state shift (eV; O 1s and Sn 3d) from its own site in the perfect crystal, or for one of the defect's own atoms from its reference", "rows": ["F1 0.000 0.000 0.000 -0.79 –", "Sn2 -1.550 1.556 0.000 +2.58 +0.65", "Sn3 1.020 -1.015 1.676 +2.58 +0.74", "Sn4 1.020 -1.015 -1.677 +2.58 +0.74", "O5 1.846 -1.836 0.000 -1.27 +0.73", "O6 -2.339 0.510 1.572 -1.28 +0.46", "O7 -2.339 0.510 -1.573 -1.28 +0.46", "O8 -0.509 2.348 -1.574 -1.28 +0.46", "O9 -0.509 2.349 1.573 -1.28 +0.46", "O10 2.357 0.517 1.585 -1.28 +0.46", "O11 2.357 0.517 -1.586 -1.28 +0.46", "O12 -0.500 -2.365 1.586 -1.28 +0.46", "O13 -0.501 -2.364 -1.587 -1.28 +0.46", "O14 0.030 -0.027 3.183 -1.28 +0.39", "O15 0.030 -0.028 -3.184 -1.28 +0.39", "O16 -2.878 -1.869 0.000 -1.28 +0.30"]}, "primitive_cell_Å": ["0.0000 0.0000 3.2007", "4.7596 0.0000 0.0000", "0.0000 4.7596 0.0000"], "supercell_matrix": [[-2, 2, -1], [2, -1, -2], [-2, -2, 1]], "nearest_image_Å": 12.4}, "run_times": ["r²SCAN relaxation in VASP, with core levels and a triplet's single point (120 atoms): 454 s on 16 vCPUs (Intel Xeon).", "r²SCAN relaxation of the perfect cell in VASP, with core levels (120 atoms): 275 s on 16 vCPUs (AMD EPYC).", "r²SCAN single point in VASP, and its Bader charges in critic2, 2 runs (120 atoms): 169 to 214 s each on 16 vCPUs (AMD EPYC, Intel Xeon).", "r²SCAN single points without a core hole and with each, in VASP, from a semilocal warm-up, 3 runs (120 atoms): 376 to 748 s each on 16 vCPUs (AMD EPYC, Intel Xeon).", "HSE06 single point without a core hole, in VASP, from a semilocal warm-up, 2 runs (120 atoms): 678 to 693 s each on 16 vCPUs (AMD EPYC).", "HSE06 single point with a core hole, in VASP, from a semilocal warm-up, 4 runs (120 atoms): 554 to 1,626 s each on 16 vCPUs (AMD EPYC, Intel Xeon).", "PBEsol single points without a core hole and with each, in VASP, from a semilocal warm-up, 3 runs (120 atoms): 220 to 395 s each on 16 vCPUs (AMD EPYC).", "PBEsol single point without a core hole, in VASP, from a semilocal warm-up (120 atoms): 95 s on 16 vCPUs (Intel Xeon)."]}